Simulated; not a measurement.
{"formula": "Ag2GaBO4", "space_group": "I-4", "property": "point defect", "of": {"defect": "Si on B's site"}, "method": {"name": "r²SCAN supercell at one k-point, searched from several starting structures in PBEsol, corrected for its size, and set against HSE06's band edges", "program": "VASP 6.6.1, with our DFT code for the band edges and the permittivity, and pydefect 0.10.1 for the correction", "known_error": "Twenty donors' levels were 0.15 eV from measured ones on average, but the seven deeper than 0.1 eV were 0.4 off and the worst 1.4; formation energies were 0.5 eV off for Schottky and Frenkel pairs, nearly all in halides, and a like calculation of neutral oxygen vacancies was 0.8 eV off."}, "notes": ["Charges from +1 to −1 were calculated, in a supercell of 64 atoms whose images lie 9.8 Å apart. There, at one mean-value k-point, away from Γ, VASP relaxed ten defect structures with PBEsol, and then, with r²SCAN, the best at each charge that the defect held. A relaxation stops, often at its first step in the second functional, once it is predicted to gain under 4 meV more in the first or 8 meV in the second, and that gain is counted. One that runs out of steps may have up to 50 meV left. The size correction (after Kumagai and Oba) uses a static permittivity of 10.7 to 11.7 by axis.", "Only the nearest neighbours are listed, so longer bonds may be left out.", "The remaining notes are on the crystal's structure and ground state.", "r²SCAN puts Cu's and Ag's filled d levels too high, so such a compound's gap is typically 0.8 to 1.5 eV too narrow, and can close."], "caution": "Some of these results are doubtful; see the notes after them.", "values": {"host_band_gap_eV": 2.07, "stable_charges": [1, 0], "further_charges_may_be_stable": true, "transition_levels": [{"charges": "+1/0", "above_valence_band_eV": 2.04, "below_conduction_band_eV": 0.04, "kind": "shallow donor"}], "formation_energy_with_fermi_level_at_valence_band_top_eV": {"+1": -0.94, "0": 1.1}, "formation_energy_with_fermi_level_in_mid_gap_eV": 0.1, "growth_for_these_energies": {"chemical_potentials_from_elements_at_0_K_eV": {"Si": -8.42, "B": -5.99}, "in_equilibrium_with": ["the phases into which the crystal would decompose, in its place", "solid Ag₃B₅O₉ from the Materials Project", "solid Ag₃O from the Materials Project", "solid AgBO₂ from the Materials Project", "solid Ag₄SiO₄ from the Materials Project"]}}, "structure": {"cell": {"a": 4.894, "c": 7.507}, "sites": [["Ag", "2a", 0, 0, 0], ["Ag", "2c", 0, 0.5, 0.25], ["Ga", "2b", 0, 0, 0.5], ["B", "2d", 0, 0.5, 0.75], ["O", "8g", 0.1277, 0.2842, 0.6385]], "relaxed_in": "r²SCAN", "starting_structure": "a calculated one from the Alexandria database"}, "ground_state": {"method": "r²SCAN", "program": "our DFT code", "energy_above_hull_meV_per_atom": 77, "magnetic_order": "none"}, "notes_on_the_results": {"notes": ["Aligned by the mean electrostatic potential, HSE06's valence-band top lies 0.89 eV below r²SCAN's, and its conduction-band bottom 0.32 eV above r²SCAN's, whose gap is 0.87 eV with the supercell's settings. Unless it is said below, a deep level stays put while those edges move, so its depth changes by that edge's shift.", "The level (+1/0) is shallow: no deeper state of its electron was found by a search that began in PBEsol, and a hydrogen-like model with a calculated band mass of 0.32 free-electron masses binds it by roughly 0.036 eV.", "At a charge of +1, it has 4 O at 1.63 Å, where B had 4 O at 1.49 Å.", "By these energies the crystal can't form from O₂ at 1000 K and 1 bar (−1.10 eV for O), so, of the growths that its competing phases allow, the one that needs the least of that gas is taken, whether or not it is the best. These energies put the crystal 77 meV per atom above its competing phases of other formulas, so it is taken as level with them, which narrows the chemical potentials' range or fixes them.", "At a charge of −1 the extra electrons spread widely from each of the search's usual starting structures that settled in PBEsol, whose conduction band lies too low. So four distorted starting structures were relaxed again at a k-point where that band lies 0.88 eV higher. None gave a settled structure with those electrons localised in the gap. A DX centre isn't ruled out.", "With the Fermi level less than 0.94 eV above the valence-band top its energy is below zero, so it would form until it had pushed the Fermi level back. No growth is in equilibrium with so unstable a crystal. Its own atoms' chemical potentials are on average 0.08 eV higher than those that are used, and one element's may be many times that, which would shift the formation energies, but not the levels."]}, "run_times": {"this_property": ["Our DFT code, r²SCAN single point (8 atoms, 5×5×5 k-mesh): 5 s on 4 vCPUs (Intel Xeon 6975P-C).", "Our DFT code, HSE06 single point with band energies (8 atoms, 6×6×6 k-mesh, bands at 2 k-points): 30 s on 16 vCPUs (AMD EPYC).", "Our DFT code, r²SCAN single point with band energies (8 atoms, 6×6×6 k-mesh, bands at 4 k-points): 11 s on 4 vCPUs (Intel Xeon Platinum 8175M).", "Our DFT code, r²SCAN DFPT Γ-point phonons, permittivity and Born charges with their ground state (8 atoms, 245 k-points, further k-points of its own for the field's response): 1.9 min on 4 vCPUs (Intel Xeon 6975P-C).", "pydefect, finite-size charge corrections, 9 runs: 2 to 3 s each on 4 vCPUs (AMD EPYC), summing to 24 s.", "Its runs, timed or not, include those on the perfect crystal, and any on an element, but not those behind its hull of competing phases."]}}